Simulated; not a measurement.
{"property": "hyperfine couplings of a paramagnetic defect, as ESR and ENDOR would see them", "host": "wurtzite GaN", "formula": "GaN", "defect": "Fe on a site of Ga next to S on a site of N", "symbol": "Fe_Ga–S_N", "charge": 0, "spin_S": "2", "method": "Every coupling is calculated by DFT, and not measured, in the plane-wave PAW program VASP 6.6.1 (a patched build), with the tensors as in Szász, Hornos, Marsman and Gali (Phys. Rev. B 88, 075202). Each is under its method's name: the screened hybrid HSE06; DD-PBE0, an unscreened hybrid with a share of 1/ε∞ = 0.184 of exact exchange (with ε∞ from r²SCAN in our DFT code); the meta-GGA r²SCAN; or the GGA PBEsol. With less exact exchange a trapped carrier tends to spread further. The cell has 156 sites, on r²SCAN's lattice from our DFT code, with one mean-value k-point, a cutoff of 405 eV and the PAW files Fe_pv, Ga_d_GW, N and S_GW. The starting structure and the spin came from an earlier search over sites, shapes and spins, in r²SCAN and HSE06 in our DFT code. HSE06 relaxed it at that spin, aiming at forces under 0.05 eV/Å. Each method was then made self-consistent at that one structure and spin, from HSE06's orbitals. To show the one k-point's error, which is probably smaller in the hybrids, PBEsol was also run on a 2×2×2 Monkhorst–Pack mesh. The contact term includes VASP's perturbative term for the core's polarisation at Fe and N, which VASP finds with a GGA's potential in every method. It leaves out the frozen core's polarisation at Ga and S. No zero-field splitting is given, since this method can't give one for spins on heavier atoms or on separate anions. The calculation is scalar-relativistic, with no spin–orbit coupling, and so has no g shift and no orbital term. It has no vibrations either. Nuclear spins, moments and abundances are from EasySpin's table, after Stone (IAEA INDC(NDS)-0658 and 0650).", "lab_check": "For transition-metal guests' own nuclei, the method missed its check against 28 measured couplings: HSE06's median error in a coupling's size was 39%, with 8 within 30%. DD-PBE0's was 39%, r²SCAN's 51% and PBEsol's 48%. Even the 16 d³ and d⁵ ions of V to Fe, which have little orbital moment, were all too small in size in HSE06, by 30 to 57%. The 5 d⁷ and d⁸ ions of Co, Ni and Cu, whose orbital term is left out, were all too large, by 15 to 216%. For nuclei other than transition-metal guests' own, the method passed its check against 73 measured couplings of 45 centres: HSE06's median error in a coupling's size was 7%, with 65 within 30%. DD-PBE0's was 7%, r²SCAN's 10% and PBEsol's 19%. HSE06's median error in 16 measured quadrupole couplings' sizes was 8%, and 58 of 71 centres had the point group of their source's model. Signs weren't checked, and many of the measured values were read from abstracts or from others' tables. Another 8 measured centres have no finished calculation.", "known_error": "In tests in HSE06 on a few centres, the largest coupling of the atom with the most spin changed by up to 7% in a cell twice as large (5 centres, in SiC, AlN, Si₃N₄ and HfO₂), by up to 3% with a higher cutoff and finer grids (9 centres), and by under 1% when relaxed further (10). In the first two of those tests, weaker couplings changed by up to 11% and 6%. All of those were at the Γ point. For five more centres in smaller cells of InGaZnO₄, In₂O₃ and ZnO, three of them at a mean-value point, the higher cutoff and finer grids changed none by over 4%. In narrower gaps the spin reaches further, and the errors are larger: for Se⁺ in Si, in PBEsol, 512 sites on a mesh changed the nearest Si's coupling by about 20%, and a weaker one by over a factor of two. Each PAW file was tested on a few small radicals or free ions, against all-electron X2C in PySCF in the same functional, with the coupling's operator by our own code. Each isotope below has VASP's error in a for the worst test with s-like spin, and for the worst with pure p or d spin, whose a comes from polarisation alone, where there was such a test. Those errors are percentages of the all-electron HSE06 value, and a positive one lies on the side away from zero. With p or d spin, much of r²SCAN's and PBEsol's difference from HSE06 in a is this error in the core's treatment, so b and the atoms' spins compare the functionals more fairly. The field gradients weren't tested in that way. Quadrupole couplings of B, Zn, Ga, Ge and In may be somewhat off. Searching 61 defects again, with three times the random moves, found a lower state at 7 of their 183 stable charges (4%).", "definitions": "Couplings are for H = S·A·I, with the state's whole spin S, and include the sign of the isotope's magnetic moment. The isotropic part a is the contact term. The axial part b is half of the dipolar principal value of largest size, so an axial tensor has a + 2b along its axis and a − b across it. At g = 2, 28.0 MHz splits a line by 1 mT. Vzz is the electric field gradient's principal value of largest size, and η is |Vxx − Vyy|/|Vzz|. In the methods other than HSE06, b and Vzz are from the principal values whose axes lie nearest to HSE06's. An atom's spin is the net spin, in electrons, of all the space that is nearer to it than to any other atom, so a vacancy's is shared among its neighbours. The parts by angular momentum are those within its PAW sphere, which misses much of a diffuse orbital and can take in some of a neighbour's. Places are in Å from the defect's middle. They and the axes are in the Cartesian frame of the primitive cell below. A small v is a vacancy.", "notes": ["Spin lies in the d shell of Fe. Except in high-spin d⁵ and octahedral d³, the missing orbital term can change its couplings by up to a factor of three, or even their sign."], "structure_in_HSE06": {"in_words": "One Fe lies 0.43 Å from a 4-fold site of Ga, with 3 N at 1.97 to 2.05 Å and 1 S at 2.29 Å. One S lies on a 4-fold site of N, with 3 Ga at 2.23 to 2.24 Å and 1 Fe at 2.29 Å. Those two atoms are 2.29 Å apart.", "atoms_as_element_x_y_z_spin": ["Fe 0.00 -0.04 -1.14 3.58", "S 0.00 0.04 1.14 0.05", "N 1.73 -0.95 -1.44 0.08", "N -1.73 -0.94 -1.44 0.08", "N 0.00 1.99 -1.43 0.05", "Ga 0.00 2.12 1.95 0.00", "Ga -1.81 -1.00 1.95 0.00", "Ga 1.80 -1.00 1.95 0.00"]}, "spin_on_all_atoms_by_element": {"HSE06": {"Fe": 3.58, "Ga": 0.07, "N": 0.29, "S": 0.05}, "DD-PBE0": {"Fe": 3.53, "Ga": 0.09, "N": 0.33, "S": 0.06}, "r²SCAN": {"Fe": 3.47, "Ga": 0.09, "N": 0.38, "S": 0.07}, "PBEsol": {"Fe": 3.32, "Ga": 0.12, "N": 0.47, "S": 0.08}, "PBEsol on the mesh": {"Fe": 3.32, "Ga": 0.12, "N": 0.48, "S": 0.08}}, "isotopes": {"⁵⁷Fe": {"I": "1/2", "γ/2π_MHz/T": 1.379, "natural_abundance_percent": 2.119, "tests_on_radicals": {"with pure d spin": {"all_electron_a_in_HSE06_MHz": -40.0, "VASP's_error_percent": {"HSE06": -3, "r²SCAN": 23, "PBEsol": 2}}}}, "³³S": {"I": "3/2", "γ/2π_MHz/T": 3.272, "Q_barn": -0.0678, "natural_abundance_percent": 0.76, "tests_on_radicals": {"with s-like spin": {"all_electron_a_in_HSE06_MHz": 230, "VASP's_error_percent": {"HSE06": 1, "r²SCAN": -3, "PBEsol": 3}}, "with pure p spin": {"all_electron_a_in_HSE06_MHz": 34.3, "VASP's_error_percent": {"HSE06": -1, "r²SCAN": -18, "PBEsol": 18}}, "VASP's_error_in_b_in_HSE06_percent": 0}}, "⁶⁹Ga": {"I": "3/2", "γ/2π_MHz/T": 10.248, "Q_barn": 0.171, "natural_abundance_percent": 60.108, "tests_on_radicals": {"with s-like spin": {"all_electron_a_in_HSE06_MHz": 1783, "VASP's_error_percent": {"HSE06": -1, "r²SCAN": -3, "PBEsol": 0}}, "with pure p spin": {"all_electron_a_in_HSE06_MHz": -310, "VASP's_error_percent": {"HSE06": 22, "r²SCAN": 31, "PBEsol": 5}}, "VASP's_error_in_b_in_HSE06_percent": -2}}, "¹⁴N": {"I": "1", "γ/2π_MHz/T": 3.078, "Q_barn": 0.02044, "natural_abundance_percent": 99.632, "tests_on_radicals": {"with s-like spin": {"all_electron_a_in_HSE06_MHz": 127, "VASP's_error_percent": {"HSE06": 2, "r²SCAN": 13, "PBEsol": 5}}, "with pure p spin": {"all_electron_a_in_HSE06_MHz": 26.2, "VASP's_error_percent": {"HSE06": 6, "r²SCAN": 67, "PBEsol": 22}}, "VASP's_error_in_b_in_HSE06_percent": 3}}}, "about_the_shells": "No symmetry was imposed on the runs. The approximate point group has those of the crystal's operations that keep the nearby atoms within 0.07 Å (0.2 Å in a flexible network, if its bonds match), and the main spins and their couplings within 15%, in HSE06 or on a mesh if one was run. Spins and tensors are averaged over it, since the supercell and its k-point often have less symmetry than the defect. Where they split like nuclei by more than that, the group found is too low. A shell is the nuclei of one element that lie about as far from the defect's middle and whose principal values match within about 5% of the largest, by symmetry or by chance. Its values are their mean, and its place, neighbours and axis are those of one of them. Only the defect's own atoms, those with the most spin and the most strongly coupled are given, and none that lies nearly as close to the defect's image in the next cell. The values are for one frozen structure, whose spin can be gathered on fewer atoms than ESR finds. A real centre that hops or tunnels between like distortions shows their average, and one on another of the host's sites may differ.", "approximate_point_group": "Cs", "shells": [{"nucleus": "⁵⁷Fe", "count": 1, "role": "the defect's own and the one with the most spin in HSE06", "place_Å": "0.00 -0.04 -1.14", "neighbours": "3 N at 1.97 to 2.05 Å and 1 S at 2.29 Å", "spin_on_each_atom": {"HSE06": 3.581, "DD-PBE0": 3.531, "r²SCAN": 3.472, "PBEsol": 3.321, "PBEsol on the mesh": 3.321}, "spin_in_its_sphere_in_HSE06": {"s": 0.03, "p": 0.061, "d": 3.399}, "isotropic_a_MHz": {"HSE06": -9.1, "DD-PBE0": -8.3, "r²SCAN": -4.62, "PBEsol": -5.11, "PBEsol on the mesh": -5.14}, "core's_part_of_a_in_HSE06_MHz": -28.9, "axial_b_MHz": {"HSE06": 5.68, "DD-PBE0": 5.55, "r²SCAN": 5.1, "PBEsol": 4.93, "PBEsol on the mesh": 4.92}, "principal_values_in_HSE06_MHz": [-15.7, -13.9, 2.26], "axis_of_b_in_HSE06": "1.00 0.00 0.00"}, {"nucleus": "³³S", "count": 1, "role": "the defect's own", "place_Å": "0.00 0.04 1.14", "from_the_nearest_atom_with_the_most_spin_Å": 2.29, "neighbours": "3 Ga at 2.23 to 2.24 Å and 1 Fe at 2.29 Å", "spin_on_each_atom": {"HSE06": 0.054, "DD-PBE0": 0.059, "r²SCAN": 0.066, "PBEsol": 0.08, "PBEsol on the mesh": 0.08}, "spin_in_its_sphere_in_HSE06": {"s": 0.009, "p": 0.021, "d": 0.004}, "isotropic_a_MHz": {"HSE06": 11.7, "DD-PBE0": 12.0, "r²SCAN": 13.3, "PBEsol": 13.3, "PBEsol on the mesh": 13.2}, "axial_b_MHz": {"HSE06": 1.04, "DD-PBE0": 1.12, "r²SCAN": 1.22, "PBEsol": 1.42, "PBEsol on the mesh": 1.42}, "principal_values_in_HSE06_MHz": [13.8, 10.7, 10.5], "axis_of_b_in_HSE06": "0.00 0.04 1.00", "quadrupole_coupling_eQVzz/h_MHz": {"HSE06": 6.12, "DD-PBE0": 5.88, "r²SCAN": 5.48, "PBEsol": 4.81, "PBEsol on the mesh": 4.78}, "η_in_HSE06": 0.04}, {"nucleus": "⁶⁹Ga", "count": 2, "place_Å": "1.61 -2.72 -0.74", "from_the_nearest_atom_with_the_most_spin_Å": 3.15, "neighbours": "4 N at 1.91 to 1.97 Å", "spin_on_each_atom": {"HSE06": 0.008, "DD-PBE0": 0.009, "r²SCAN": 0.009, "PBEsol": 0.012, "PBEsol on the mesh": 0.012}, "spin_in_its_sphere_in_HSE06": {"s": 0.003, "p": 0.004, "d": 0.003}, "isotropic_a_MHz": {"HSE06": 14.5, "DD-PBE0": 15.8, "r²SCAN": 17.3, "PBEsol": 20.6, "PBEsol on the mesh": 18.9}, "axial_b_MHz": {"HSE06": 0.9, "DD-PBE0": 0.94, "r²SCAN": 0.96, "PBEsol": 1.08, "PBEsol on the mesh": 1.1}, "principal_values_in_HSE06_MHz": [16.3, 14.0, 13.2], "axis_of_b_in_HSE06": "-0.11 0.94 -0.33", "quadrupole_coupling_eQVzz/h_MHz": {"HSE06": -10.2, "DD-PBE0": -9.9, "r²SCAN": -9.35, "PBEsol": -8.8, "PBEsol on the mesh": -8.81}, "η_in_HSE06": 0.84}, {"nucleus": "⁶⁹Ga", "count": 2, "place_Å": "3.21 0.03 -0.73", "from_the_nearest_atom_with_the_most_spin_Å": 3.23, "neighbours": "4 N at 1.91 to 1.97 Å", "spin_on_each_atom": {"HSE06": 0.007, "DD-PBE0": 0.008, "r²SCAN": 0.009, "PBEsol": 0.011, "PBEsol on the mesh": 0.011}, "spin_in_its_sphere_in_HSE06": {"s": 0.002, "p": 0.003, "d": 0.003}, "isotropic_a_MHz": {"HSE06": 11.2, "DD-PBE0": 12.1, "r²SCAN": 13.1, "PBEsol": 15.3, "PBEsol on the mesh": 15.6}, "axial_b_MHz": {"HSE06": 0.82, "DD-PBE0": 0.85, "r²SCAN": 0.89, "PBEsol": 0.99, "PBEsol on the mesh": 1.0}, "principal_values_in_HSE06_MHz": [12.8, 10.8, 10.0], "axis_of_b_in_HSE06": "0.87 0.35 0.36", "quadrupole_coupling_eQVzz/h_MHz": {"HSE06": -10.7, "DD-PBE0": -10.4, "r²SCAN": -9.9, "PBEsol": -9.44, "PBEsol on the mesh": -9.46}, "η_in_HSE06": 0.83}, {"nucleus": "⁶⁹Ga", "count": 1, "place_Å": "0.00 0.04 -5.90", "from_the_nearest_atom_with_the_most_spin_Å": 4.76, "neighbours": "4 N at 1.95 to 1.96 Å", "spin_on_each_atom": {"HSE06": 0.006, "DD-PBE0": 0.006, "r²SCAN": 0.007, "PBEsol": 0.009, "PBEsol on the mesh": 0.008}, "spin_in_its_sphere_in_HSE06": {"s": 0.002, "p": 0.004}, "isotropic_a_MHz": {"HSE06": 9.39, "DD-PBE0": 10.4, "r²SCAN": 12.8, "PBEsol": 15.6, "PBEsol on the mesh": 14.3}, "axial_b_MHz": {"HSE06": 0.81, "DD-PBE0": 0.86, "r²SCAN": 0.92, "PBEsol": 1.02, "PBEsol on the mesh": 1.02}, "principal_values_in_HSE06_MHz": [11.0, 8.58, 8.58], "axis_of_b_in_HSE06": "0.00 0.00 1.00", "quadrupole_coupling_eQVzz/h_MHz": {"HSE06": 2.28, "DD-PBE0": 2.21, "r²SCAN": 2.25, "PBEsol": 1.98, "PBEsol on the mesh": 2.01}, "η_in_HSE06": 0.11}, {"nucleus": "⁶⁹Ga", "count": 2, "place_Å": "1.58 2.80 -0.74", "from_the_nearest_atom_with_the_most_spin_Å": 3.27, "neighbours": "4 N at 1.90 to 1.97 Å", "spin_on_each_atom": {"HSE06": 0.005, "DD-PBE0": 0.006, "r²SCAN": 0.006, "PBEsol": 0.008, "PBEsol on the mesh": 0.008}, "spin_in_its_sphere_in_HSE06": {"s": 0.002, "p": 0.002, "d": 0.002}, "isotropic_a_MHz": {"HSE06": 8.84, "DD-PBE0": 9.7, "r²SCAN": 10.3, "PBEsol": 12.5, "PBEsol on the mesh": 11.9}, "axial_b_MHz": {"HSE06": 0.71, "DD-PBE0": 0.73, "r²SCAN": 0.76, "PBEsol": 0.84, "PBEsol on the mesh": 0.85}, "principal_values_in_HSE06_MHz": [10.3, 8.56, 7.7], "axis_of_b_in_HSE06": "0.64 0.68 0.37", "quadrupole_coupling_eQVzz/h_MHz": {"HSE06": -14.1, "DD-PBE0": -13.9, "r²SCAN": -13.4, "PBEsol": -12.8, "PBEsol on the mesh": -12.8}, "η_in_HSE06": 0.54}, {"nucleus": "⁶⁹Ga", "count": 2, "place_Å": "1.63 -0.90 -3.36", "from_the_nearest_atom_with_the_most_spin_Å": 2.88, "neighbours": "4 N at 1.92 to 1.97 Å", "spin_on_each_atom": {"HSE06": 0.004, "DD-PBE0": 0.005, "r²SCAN": 0.004, "PBEsol": 0.008, "PBEsol on the mesh": 0.008}, "spin_in_its_sphere_in_HSE06": {"s": 0.001, "d": 0.003}, "isotropic_a_MHz": {"HSE06": 3.94, "DD-PBE0": 4.55, "r²SCAN": 4.2, "PBEsol": 6.62, "PBEsol on the mesh": 6.45}, "axial_b_MHz": {"HSE06": 0.67, "DD-PBE0": 0.69, "r²SCAN": 0.69, "PBEsol": 0.84, "PBEsol on the mesh": 0.84}, "principal_values_in_HSE06_MHz": [5.28, 3.73, 2.8], "axis_of_b_in_HSE06": "-0.29 0.11 0.95", "quadrupole_coupling_eQVzz/h_MHz": {"HSE06": 5.14, "DD-PBE0": 5.02, "r²SCAN": 4.74, "PBEsol": 4.57, "PBEsol on the mesh": 4.54}, "η_in_HSE06": 0.17}, {"nucleus": "¹⁴N", "count": 1, "place_Å": "0.00 0.04 -3.94", "from_the_nearest_atom_with_the_most_spin_Å": 2.8, "neighbours": "4 Ga at 1.96 to 1.97 Å", "spin_on_each_atom": {"HSE06": 0.026, "DD-PBE0": 0.028, "r²SCAN": 0.029, "PBEsol": 0.034, "PBEsol on the mesh": 0.035}, "spin_in_its_sphere_in_HSE06": {"s": 0.004, "p": 0.015}, "isotropic_a_MHz": {"HSE06": 3.12, "DD-PBE0": 3.31, "r²SCAN": 3.83, "PBEsol": 4.26, "PBEsol on the mesh": 4.1}, "core's_part_of_a_in_HSE06_MHz": -0.23, "axial_b_MHz": {"HSE06": 0.44, "DD-PBE0": 0.44, "r²SCAN": 0.45, "PBEsol": 0.45, "PBEsol on the mesh": 0.46}, "principal_values_in_HSE06_MHz": [3.99, 2.7, 2.67], "axis_of_b_in_HSE06": "0.00 -0.08 1.00", "quadrupole_coupling_eQVzz/h_MHz": {"HSE06": 0.15, "DD-PBE0": 0.15, "r²SCAN": 0.15, "PBEsol": 0.15, "PBEsol on the mesh": 0.16}, "η_in_HSE06": 0.67}], "agreement_between_methods": {"about": "Each is against HSE06. The overlap is 1 − Σ|s − s′|/Σ(|s| + |s′|) over all atoms, and is 1 where their spins are the same. The counts and the mean are over the shells above that have a principal value of 5 MHz or more in HSE06, and the mean is of the changes' sizes, in the principal value whose axis lies nearest to that of HSE06's largest.", "DD-PBE0": {"overlap_of_the_atoms'_spins": 0.99, "shells_with_the_same_sign_of_a": "7 of 7", "same_strongest_shell": true, "mean_change_in_the_largest_principal_value_percent": 8}, "r²SCAN": {"overlap_of_the_atoms'_spins": 0.97, "shells_with_the_same_sign_of_a": "7 of 7", "same_strongest_shell": true, "mean_change_in_the_largest_principal_value_percent": 19}, "PBEsol": {"overlap_of_the_atoms'_spins": 0.93, "shells_with_the_same_sign_of_a": "7 of 7", "same_strongest_shell": true, "mean_change_in_the_largest_principal_value_percent": 40}}, "host_crystal": {"space_group": "P6_3mc", "primitive_cell_Å": ["3.1839 0.0000 0.0000", "-1.5920 2.7574 0.0000", "0.0000 0.0000 5.1846"], "supercell_matrix": [[3, -1, 1], [-2, -3, 2], [1, -2, -2]], "nearest_image_Å": 12.6}, "run_times": ["a rough start in PBEsol or PBEsol+U, an HSE06 relaxation, and the couplings in HSE06 and then in the three other methods, and in PBEsol on a mesh, in VASP (156 atoms): 16,594 s on 32 vCPUs (AMD EPYC)."]}